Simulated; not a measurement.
{"material": "P6/mmm YCu₅(10-10) on Pnma NiGe(101)", "family": "joints between two conductors", "design": {"substrate": "NiGe", "film": "YCu5", "fit": 1}, "method": "One abrupt interface between two stoichiometric slabs in vacuum, at 0 K, with the film strained to the substrate. Indices are on the axes of each space group's standard setting. Each crystal was relaxed beforehand in r²SCAN+rVV10 in VASP. The learned potential PET-MAD ranked its faces and endings, and with D3 chose the arrangement, and but for magnetic metals and some other magnets set the film's thinning and inner displacements and each slab's far face, which DFT holds as they are. r²SCAN+rVV10 in our DFT code (PAW, 480 eV, dipole correction) relaxed up to 6 Å on each side of the interface, and the same atoms of each slab alone, for up to three pairs of endings. The values are those of the pair with the highest work of separation less the cost of its two cuts, which is the potential's less what the bare slabs gain in DFT.", "check_against_measurements": {"summary": "The works were compared with published values for 30 pairs. The 6 pairs of solid elements, whose values rest on estimated surface energies, were 0.27 J/m² off (root mean square), but the 24 of a metal on a carbide, nitride or boride, mostly measured as liquid drops and then raised by 28% (the median by which the solid metals' calculated surface energies exceed their liquids' measured surface tensions), were 1.3 J/m² too high on average, and their differences hardly beat predicting none (1.15 against 1.26 J/m²). The work functions of 41 faces, nearly all of elements, were 0.31 eV off, and 0.11 eV too low on average. Works between other compounds, and the distance, are unchecked. About a fifth of the library was added after this comparison: most of its magnets, ordered alloys and semimetals, every crystal of over 24 atoms, and those with Pr, Nd or a noble gas.", "properties": {"work of separation": {"bar": "missed, with an error in a change of 1.18 J/m², against a bar of 0.45 and 1.44 for predicting no change", "least_change_taken_as_resolved": "1.45 J/m²"}, "contact potential": {"bar": "missed, with an error in a change of 0.41 eV, against a bar of 0.30 and 0.82 for predicting no change", "least_change_taken_as_resolved": "0.45 eV"}}}, "warnings": ["Nothing tests how far the two crystals would react in time, or whether this interface could be grown. Other faces, endings or oxygen contents can give very different values."], "substrate": {"formula": "NiGe", "space_group": "Pnma", "lattice_lengths_A": [5.315, 3.426, 5.777], "face": "(101)", "cells_in_the_ending": 1, "outer_planes_before_relaxing": "Ge, Ni₂Ge at 0.8 Å, Ni₂Ge at 2.3 Å", "on_the_relaxed_bare_face": "each element's outermost atom lies at a depth of 0.0 Å for Ge and 0.8 Å for Ni", "bare_work_function_eV": 4.99}, "film": {"formula": "YCu5", "space_group": "P6/mmm", "lattice_lengths_A": [4.995, 4.995, 4.01], "face": "(10-10)", "cells_in_the_ending": 1, "outer_planes_before_relaxing": "YCu, Cu at 1.4 Å, Cu₂ at 2.2 Å, Cu at 2.9 Å", "on_the_relaxed_bare_face": "each element's outermost atom lies at a depth of 0.0 Å for Cu and 0.1 Å for Y", "note": "The lattice lengths are the unstrained crystal's, and the bare levels the strained film's.", "bare_work_function_eV": 3.45}, "fit": "4 cells of YCu₅(10-10) on 3 of NiGe(101), with [0001] along [10-1], in 80.7 Å² and 144 atoms; the film is strained by +2.9% and −2.1% in the plane and −0.2% along its normal", "values": {"work_of_separation_J_per_m2": 2.82, "shortest_distance_across_A": 2.29, "contact_potential_eV": -1.55}, "standard_errors": {"work_of_separation_J_per_m2": 0.05, "contact_potential_eV": 0.13}, "definitions": {"work_of_separation_J_per_m2": "The energy to part the interface into two relaxed slabs, with the film still strained.", "shortest_distance_across_A": "The shortest distance between an atom of the substrate and one of the film.", "contact_potential_eV": "The film's work function less the substrate's, on the bare faces that join.", "standard_errors": "Rough allowances for tied endings, a field in a slab, charge in r²SCAN's bands or a semimetal's gap on the k-mesh. They aren't statistical, and leave out the method's own error."}, "search": ["the learned potential PET-MAD, with D3's dispersion, relaxed 32 placings of 4 pairs of endings, and has a work of separation of 3.07 J/m² for this one", "NiGe ends, before relaxing and in one cell of its face, in Ge, Ni₂Ge at 0.8 Å, Ni₂Ge at 2.3 Å", "YCu₅ ends, before relaxing and in one cell of its face, in YCu, Cu at 1.4 Å, Cu₂ at 2.2 Å, Cu at 2.9 Å"], "other_endings": ["in the same DFT with NiGe ending in Ni₂Ge, Ge at 0.8 Å, Ge at 1.6 Å, Ni₂Ge at 2.4 Å, which ranks 0.02 J/m² behind: contact potential −1.29 eV and work of separation 2.93 J/m², with a bare work function of 4.74 eV for NiGe and Cu–Ni nearest across (its joined cell's furthest atom, of Ge, moved 0.42 Å)", "in the same DFT with NiGe ending in Ni₂Ge, Ge at 0.8 Å, Ge at 1.6 Å, Ni₂Ge at 2.4 Å and YCu₅ ending in Cu, Cu₂ at 0.7 Å, Cu at 1.4 Å, YCu at 2.9 Å, which ranks 0.30 J/m² behind: contact potential −0.37 eV and work of separation 2.65 J/m², with a bare work function of 4.74 eV for NiGe, a bare work function of 4.37 eV for YCu₅ and Cu–Ge nearest across (its joined cell's furthest atom, of Ge, moved 0.53 Å)", "another pair of endings ties with the first, in this ranking or in the potential's alone, so its values could have come first"], "bonding": "shortest distance across 2.29 Å (Cu–Ge, the film's atom first); contacts within 1.17 times their covalent radii and 0.7 Å of both atoms' shortest: Cu–Ge 7.4 per nm² at 2.29–2.80 Å, Y–Ni 7.4 per nm² at 2.76–3.15 Å, Cu–Ni 2.5 per nm² at 2.81–2.84 Å, Y–Ge 5.0 per nm² at 2.82–3.12 Å", "structure": {"cell_A": [[0.0, 7.85, 0.0], [-10.277, 0.0, 0.0], [0.0, 0.0, 38.4]], "symbols": "Ge Ge Ni Ni Ni Ni Ge Ge Ge Ge Ni Ni Ni Ni Ge Ge Ge Ge Ni Ni Ni Ni Ge Ge Ge Ge Ni Ni Ni Ni Ge Ge Ge Ge Ni Ni Ni Ni Ge Ge Ge Ge Ni Ni Ni Ni Ge Ge Ge Ge Ni Ni Ni Ni Ge Ge Ge Ge Ni Ni Ni Ni Ge Ge Ge Ge Ni Ni Ni Ni Ge Ge Cu Cu Cu Cu Y Cu Cu Cu Cu Cu Y Cu Cu Cu Cu Cu Y Cu Cu Cu Cu Cu Y Cu Cu Cu Cu Cu Y Cu Cu Cu Cu Cu Y Cu Cu Cu Cu Cu Y Cu Cu Cu Cu Cu Y Cu Cu Cu Cu Cu Y Cu Cu Cu Cu Cu Y Cu Cu Cu Cu Cu Y Cu Cu Cu Cu Cu Y Cu", "substrate_atoms": 72, "positions_from_the_learned_potential_A": [[-6.0, 4.12, 7.29], [-5.99, 0.81, 7.88], [-4.28, 2.49, 8.03], [-6.0, 6.34, 8.2], [-4.28, 0.15, 9.49], [-6.0, 4.0, 9.63], [-4.28, 5.66, 9.63], [-4.28, 2.46, 10.33], [-5.99, 0.37, 11.14], [-5.99, 5.03, 11.84], [-4.28, 6.68, 11.91], [-6.0, 2.71, 11.97], [-4.28, 4.47, 13.49], [-5.98, 0.47, 13.46], [-4.28, 2.14, 13.54], [-4.28, 6.79, 14.28], [-5.99, 4.73, 15.21], [-6.01, 1.52, 15.66], [-4.28, 3.16, 15.74], [-6.0, 7.03, 15.93], [-4.28, 0.93, 17.07], [-6.07, 4.79, 17.58], [-4.3, 6.56, 17.67], [-4.28, 3.08, 18.07], [-2.57, 4.12, 7.29], [-2.57, 0.81, 7.88], [-0.85, 2.49, 8.03], [-2.57, 6.34, 8.2], [-0.86, 0.15, 9.49], [-2.57, 4.0, 9.63], [-0.86, 5.66, 9.63], [-0.86, 2.46, 10.33], [-2.57, 0.37, 11.14], [-2.57, 5.03, 11.84], [-0.85, 6.68, 11.91], [-2.57, 2.71, 11.97], [-0.92, 4.45, 13.43], [-2.58, 0.47, 13.47], [-0.85, 2.12, 13.55], [-0.88, 6.79, 14.25], [-2.57, 4.73, 15.2], [-2.54, 1.52, 15.67], [-0.83, 3.16, 15.73], [-2.56, 7.03, 15.94], [-1.0, 0.93, 17.32], [-2.5, 4.78, 17.56], [-0.8, 6.48, 17.61], [-0.59, 3.16, 18.03], [-9.42, 4.12, 7.29], [-9.42, 0.81, 7.88], [-7.71, 2.49, 8.03], [-9.42, 6.34, 8.2], [-7.71, 0.15, 9.49], [-9.42, 4.0, 9.63], [-7.71, 5.66, 9.63], [-7.71, 2.46, 10.33], [-9.42, 0.37, 11.14], [-9.42, 5.03, 11.84], [-7.7, 6.68, 11.91], [-9.42, 2.71, 11.97], [-7.65, 4.45, 13.43], [-9.42, 0.46, 13.49], [-7.71, 2.11, 13.54], [-7.69, 6.79, 14.25], [-9.42, 4.71, 14.93], [-9.43, 1.47, 15.87], [-7.74, 3.16, 15.72], [-9.42, 7.03, 15.88], [-7.58, 0.93, 17.27], [-9.4, 4.83, 17.19], [-7.76, 6.5, 17.62], [-7.93, 3.13, 18.02], [-9.37, 4.98, 31.11], [-8.14, 6.94, 30.39], [-5.45, 6.94, 30.39], [-6.8, 4.98, 29.91], [-9.36, 4.98, 28.38], [-6.79, 6.94, 28.36], [-6.79, 4.98, 26.93], [-5.51, 6.94, 26.23], [-8.08, 6.94, 26.23], [-4.22, 4.98, 25.5], [-6.82, 4.97, 24.12], [-9.36, 6.97, 24.06], [-9.36, 4.98, 22.7], [-8.08, 6.95, 21.9], [-5.54, 6.96, 21.98], [-6.79, 4.97, 21.32], [-9.35, 4.98, 19.92], [-6.77, 6.89, 19.74], [-4.23, 4.98, 31.11], [-3.0, 6.94, 30.39], [-0.31, 6.94, 30.39], [-1.66, 4.98, 29.91], [-4.23, 4.98, 28.38], [-1.66, 6.94, 28.36], [-1.66, 4.98, 26.93], [-0.37, 6.94, 26.23], [-2.94, 6.94, 26.23], [-9.36, 4.98, 25.5], [-1.63, 4.97, 24.11], [-4.22, 6.95, 24.11], [-4.24, 4.98, 22.82], [-2.91, 6.96, 21.98], [-0.37, 6.95, 21.91], [-1.64, 4.98, 21.31], [-4.22, 5.05, 20.08], [-1.66, 6.92, 19.76], [-9.37, 1.05, 31.11], [-8.14, 3.01, 30.39], [-5.45, 3.01, 30.39], [-6.8, 1.05, 29.91], [-9.36, 1.05, 28.38], [-6.79, 3.02, 28.36], [-6.79, 1.05, 26.93], [-5.51, 3.02, 26.23], [-8.08, 3.02, 26.23], [-4.22, 1.05, 25.5], [-6.82, 1.05, 24.06], [-9.36, 2.99, 24.05], [-9.36, 1.06, 22.53], [-8.07, 3.01, 21.87], [-5.51, 2.99, 22.01], [-6.84, 1.07, 21.16], [-9.38, 0.9, 19.53], [-6.38, 3.1, 19.73], [-4.23, 1.05, 31.11], [-3.0, 3.01, 30.39], [-0.31, 3.01, 30.39], [-1.66, 1.05, 29.91], [-4.23, 1.05, 28.38], [-1.66, 3.02, 28.36], [-1.66, 1.05, 26.93], [-0.37, 3.02, 26.23], [-2.94, 3.02, 26.23], [-9.36, 1.05, 25.5], [-1.62, 1.06, 24.07], [-4.23, 3.0, 24.12], [-4.21, 1.05, 22.73], [-2.94, 3.01, 22.03], [-0.38, 3.01, 21.87], [-1.63, 1.08, 21.19], [-4.23, 0.87, 19.89], [-2.12, 3.07, 19.74]], "relaxed_positions_A": [[-6.0, 4.12, 7.29], [-5.99, 0.81, 7.88], [-4.28, 2.49, 8.03], [-6.0, 6.34, 8.2], [-4.28, 0.15, 9.49], [-6.0, 4.0, 9.63], [-4.28, 5.66, 9.63], [-4.28, 2.46, 10.33], [-5.99, 0.37, 11.14], [-5.99, 5.03, 11.84], [-4.28, 6.68, 11.91], [-6.0, 2.71, 11.97], [-4.28, 4.43, 13.47], [-5.98, 0.43, 13.45], [-4.28, 2.1, 13.54], [-4.28, 6.76, 14.27], [-5.98, 4.71, 15.16], [-6.03, 1.49, 15.67], [-4.28, 3.12, 15.73], [-5.99, 7.0, 15.94], [-4.28, 0.89, 17.05], [-6.06, 4.75, 17.53], [-4.28, 6.52, 17.66], [-4.28, 3.04, 18.06], [-2.57, 4.12, 7.29], [-2.57, 0.81, 7.88], [-0.85, 2.49, 8.03], [-2.57, 6.34, 8.2], [-0.86, 0.15, 9.49], [-2.57, 4.0, 9.63], [-0.86, 5.66, 9.63], [-0.86, 2.46, 10.33], [-2.57, 0.37, 11.14], [-2.57, 5.03, 11.84], [-0.85, 6.68, 11.91], [-2.57, 2.71, 11.97], [-0.9, 4.42, 13.42], [-2.58, 0.43, 13.45], [-0.86, 2.08, 13.54], [-0.88, 6.77, 14.24], [-2.57, 4.71, 15.16], [-2.52, 1.49, 15.68], [-0.83, 3.15, 15.72], [-2.56, 7.0, 15.94], [-0.92, 0.9, 17.28], [-2.5, 4.74, 17.52], [-0.79, 6.44, 17.6], [-0.61, 3.14, 18.02], [-9.42, 4.12, 7.29], [-9.42, 0.81, 7.88], [-7.71, 2.49, 8.03], [-9.42, 6.34, 8.2], [-7.71, 0.15, 9.49], [-9.42, 4.0, 9.63], [-7.71, 5.66, 9.63], [-7.71, 2.46, 10.33], [-9.42, 0.37, 11.14], [-9.42, 5.03, 11.84], [-7.7, 6.68, 11.91], [-9.42, 2.71, 11.97], [-7.65, 4.42, 13.42], [-9.42, 0.43, 13.47], [-7.71, 2.08, 13.54], [-7.68, 6.77, 14.24], [-9.42, 4.7, 14.92], [-9.43, 1.46, 15.81], [-7.72, 3.14, 15.72], [-9.42, 7.02, 15.87], [-7.64, 0.9, 17.25], [-9.4, 4.79, 17.18], [-7.75, 6.46, 17.61], [-7.91, 3.12, 18.02], [-9.38, 4.98, 31.18], [-8.15, 6.94, 30.46], [-5.46, 6.94, 30.46], [-6.81, 4.98, 29.98], [-9.37, 4.98, 28.45], [-6.81, 6.94, 28.43], [-6.81, 4.98, 27.0], [-5.52, 6.94, 26.3], [-8.09, 6.94, 26.3], [-4.23, 4.98, 25.57], [-6.82, 4.95, 24.17], [-9.37, 6.96, 24.11], [-9.37, 4.97, 22.73], [-8.11, 6.95, 21.92], [-5.54, 6.95, 22.0], [-6.81, 4.98, 21.37], [-9.37, 4.95, 19.93], [-6.8, 6.88, 19.76], [-4.24, 4.98, 31.18], [-3.02, 6.94, 30.46], [-0.32, 6.94, 30.46], [-1.67, 4.98, 29.98], [-4.24, 4.98, 28.45], [-1.67, 6.94, 28.43], [-1.67, 4.98, 27.0], [-0.38, 6.94, 26.3], [-2.95, 6.94, 26.3], [-9.37, 4.98, 25.57], [-1.65, 4.96, 24.17], [-4.23, 6.95, 24.16], [-4.24, 4.99, 22.84], [-2.93, 6.95, 22.0], [-0.36, 6.95, 21.93], [-1.66, 4.98, 21.36], [-4.24, 5.0, 20.08], [-1.66, 6.91, 19.78], [-9.38, 1.05, 31.18], [-8.15, 3.02, 30.46], [-5.46, 3.02, 30.46], [-6.81, 1.05, 29.98], [-9.37, 1.06, 28.45], [-6.81, 3.02, 28.43], [-6.81, 1.05, 27.0], [-5.52, 3.02, 26.3], [-8.09, 3.02, 26.3], [-4.23, 1.05, 25.57], [-6.83, 1.04, 24.12], [-9.37, 3.0, 24.1], [-9.37, 1.07, 22.6], [-8.09, 3.0, 21.89], [-5.52, 2.99, 22.04], [-6.81, 1.06, 21.22], [-9.39, 0.93, 19.62], [-6.42, 3.09, 19.77], [-4.24, 1.05, 31.18], [-3.02, 3.02, 30.46], [-0.32, 3.02, 30.46], [-1.67, 1.05, 29.98], [-4.24, 1.06, 28.45], [-1.67, 3.02, 28.43], [-1.67, 1.05, 27.0], [-0.38, 3.02, 26.3], [-2.95, 3.02, 26.3], [-9.37, 1.05, 25.57], [-1.64, 1.04, 24.13], [-4.24, 3.0, 24.18], [-4.23, 1.04, 22.76], [-2.96, 3.0, 22.05], [-0.39, 3.01, 21.9], [-1.67, 1.07, 21.24], [-4.23, 0.84, 19.9], [-2.07, 3.08, 19.78]], "largest_force_eV_per_A": 0.017}, "run_times": ["structure search with the learned potential PET-MAD and D3 (144 atoms): 266 s on 16 vCPUs (AMD EPYC).", "r²SCAN+rVV10 relaxation of a slab in our DFT code, 7 runs (72 to 144 atoms): 71 to 616 s each on 16 vCPUs (AMD EPYC, Intel Xeon).", "r²SCAN+rVV10 single point of a slab in our DFT code, 7 runs (72 to 144 atoms): 107 to 767 s each on 16 vCPUs (Intel Xeon)."]}